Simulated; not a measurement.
{"material": "amorphous SiO₂/largely crystalline HfO₂ with an oxide layer of 75% Sc and 25% Nb", "family": "dipole layers between amorphous silica and largely crystalline hafnia", "design": {"dopant": "Sc", "codopant": "Nb", "share": 25}, "added_cations_1e14_per_cm2": {"Nb": 1.81, "Sc": 5.44}, "method": "Learned potentials made this structure. NEP89 quenched the two films, and PET-MAD relaxed them, and then, with every mass set to 25 u, melted the middle of the stack at 5000 K, held it at 3200 K for 4.5 ps, cooled it to 1400 K in 9 ps and then to 100 K, and relaxed it. r²SCAN at 500 eV (PAW, Γ point, dipole correction) then relaxed it for up to 12 steps, towards 0.12 eV/Å. Atoms tagged 0 stayed where the potentials put them, and those tagged 2 moved as one body. The undoped stacks' and crystalline oxides' values were calculated beforehand in the DFT code, with the same PAW files. A threshold shift is the vacuum step of a blank, which is the same stack with a layer of HfO₂, less this stack's.", "check_against_measurements": "This method missed its check: for six elements, differences between mean shifts were 0.32 V off, where 0.25 was allowed and predicting no change gives 0.44. That supports a large change's direction, and not its size. The other quantities are unchecked. No measured shift was compared for Nb. Measured with Sc alone, in other stacks: −0.05 V for a whole film of its oxide, with fixed charge taken out (Adachi et al., ECS Transactions 11(4), 157, 2007).", "limits": "There is no silicon channel, gate metal or fixed charge, and the layer was put at the interface by hand. The potentials have no explicit long-range electrostatics. PET-MAD's energies favour large dipoles more than r²SCAN's do, so it probably exaggerates differences between layers. The slab's free faces can set its gap. The melt's height is fixed by an assumed volume for each oxide, which the added thickness mostly repeats.", "note": "This is one small glass. Its step scatters from glass to glass by 0.6 to 1.2 V, depending on the layer, so only the mean of many is a prediction. A state's shares are as the DFT code divides it among the atoms, and another division would give other shares.", "zero_of_the_shifts": "The blank only adds HfO₂ to HfO₂, which should shift nothing, yet its vacuum step lies 0.26 ± 0.05 V from that of the stack with no layer, for an unknown cause. So the zero of these shifts is unsure by about that much, and those from the blank were mostly more negative than the measured ones. This layer's mean shift is negative from the blank and positive from the stack with no layer, so the calculation doesn't show which way it moves a threshold.", "threshold_shift_of_all_cells_V": {"mean": -0.209, "standard_error": 0.058, "cells": 128, "mean_from_the_stack_with_no_layer": 0.055}, "r2SCAN": {"vacuum_step_hafnia_less_silica_eV": -2.172, "slab_gap_eV": 3.788, "highest_filled_state_shares": {"Si": 0.02, "O": 0.94, "Hf": 0.01, "Sc": 0.03, "Nb": 0.01}, "lowest_empty_state_shares": {"Si": 0.01, "O": 0.32, "Hf": 0.1, "Sc": 0.04, "Nb": 0.52}, "threshold_shift_V": 0.331, "largest_force_left_eV_per_angstrom": 0.115, "dopants": {"Nb": {"effective_coordination_number": 4.19, "oxygen_bond_angstrom": 1.896, "share_of_its_oxygens_on_Si": 0.11, "share_of_its_oxygens_on_Hf": 0.78}, "Sc": {"effective_coordination_number": 4.63, "oxygen_bond_angstrom": 2.052, "share_of_its_oxygens_on_Si": 0.31, "share_of_its_oxygens_on_Hf": 0.73}}, "Si_O_Si_bridges": 43, "oxygens_on_one_Si": 10, "O_O_bonds": 0}, "structure_from_the_learned_potentials": {"cell_angstrom": [10.5, 10.5, 29.0], "elements": "Si O O O O Si Si O O O Si O Si O O Si Si O Si Si O O O O O O O Si O O Si O O O O O O O Si O Si Si O O Si O Si O O O O Si O O O O Si O O O Si O O Si O O Si O O Si Si Si O O O O Hf O O Hf Hf O O O O O Hf O O O O O Hf O O O Hf O O O O O O Hf O O Hf Hf Hf O O O O O Hf O O Hf Hf Hf O O Hf O O Hf O O O O Hf Hf O O Hf O Hf O Hf Hf O Hf Hf O O O O Sc O O Sc Sc O O O Sc Nb Sc O O Nb O Sc O O O", "tags": "1111101001001000110101010100110100111100100110101001001000011110010110111121112112111211121211222122111121221212211111122222212121221122221222221111111111111111111111", "positions_angstrom": [[7.966, 6.134, 13.829], [4.471, 6.16, 12.636], [1.173, 9.26, 12.162], [8.872, 9.675, 12.437], [8.166, 4.742, 12.986], [1.683, 9.349, 5.92], [9.129, 6.922, 9.604], [3.358, 4.165, 8.516], [4.925, 0.256, 5.678], [8.362, 8.191, 10.288], [9.61, 0.079, 6.105], [5.833, 0.377, 8.145], [4.821, 1.922, 10.854], [0.012, 7.313, 8.797], [5.95, 8.423, 5.348], [5.747, 9.278, 8.414], [7.677, 2.321, 9.95], [2.169, 3.897, 15.326], [7.364, 8.308, 6.192], [4.902, 2.57, 13.915], [2.105, 6.207, 7.764], [0.077, 4.207, 12.228], [8.967, 1.576, 5.926], [1.424, 0.32, 14.826], [4.511, 8.769, 7.469], [5.466, 8.714, 9.853], [7.072, 8.589, 7.776], [4.584, 9.181, 5.875], [7.943, 1.035, 10.901], [6.072, 1.598, 14.49], [1.116, 0.447, 8.225], [4.88, 2.628, 12.298], [8.209, 4.13, 6.617], [3.106, 8.949, 5.197], [9.281, 6.529, 14.69], [4.102, 9.81, 14.093], [6.064, 2.517, 9.975], [4.833, 0.348, 11.151], [8.014, 2.541, 6.849], [8.266, 6.064, 8.517], [7.91, 8.541, 11.833], [0.682, 6.831, 7.392], [0.907, 7.991, 6.314], [10.408, 1.141, 11.656], [5.08, 9.3, 11.303], [1.533, 2.036, 8.21], [8.918, 0.777, 12.195], [8.243, 2.182, 8.42], [1.588, 4.841, 10.149], [2.145, 10.183, 7.232], [6.48, 2.259, 6.441], [1.2, 0.203, 11.382], [10.131, 0.107, 7.662], [10.202, 5.732, 6.736], [3.646, 1.789, 14.65], [7.892, 6.78, 6.023], [8.597, 5.654, 6.967], [3.987, 2.076, 7.25], [8.492, 9.428, 5.785], [9.446, 5.935, 10.829], [1.515, 4.825, 11.78], [3.591, 6.464, 10.019], [8.449, 3.555, 10.643], [5.31, 1.259, 6.882], [0.48, 10.253, 5.226], [3.502, 2.091, 9.935], [3.064, 2.584, 8.448], [1.328, 10.478, 9.776], [3.718, 8.491, 11.758], [2.675, 5.5, 9.083], [3.48, 6.849, 11.613], [9.097, 4.599, 11.669], [3.724, 0.001, 20.144], [1.844, 10.143, 17.919], [1.963, 9.271, 21.989], [9.191, 0.494, 17.853], [5.009, 0.251, 15.744], [3.777, 5.36, 20.16], [8.961, 9.271, 21.988], [9.599, 7.097, 16.491], [9.159, 6.589, 19.782], [3.713, 8.945, 23.802], [5.65, 5.642, 17.976], [8.768, 3.201, 19.181], [0.233, 0.258, 20.111], [1.958, 1.299, 21.788], [7.422, 4.271, 18.164], [3.506, 7.438, 18.783], [2.189, 4.662, 18.125], [5.462, 4.02, 21.988], [8.894, 8.432, 18.953], [8.963, 4.023, 21.991], [5.386, 6.839, 19.639], [2.018, 8.202, 14.969], [3.712, 1.252, 23.742], [0.211, 6.504, 23.752], [3.714, 10.384, 22.271], [6.654, 6.155, 14.738], [7.212, 6.503, 23.747], [1.963, 4.023, 21.986], [4.738, 8.798, 16.46], [1.08, 2.075, 18.02], [5.892, 3.137, 18.965], [2.935, 7.868, 16.797], [0.215, 3.693, 23.801], [0.488, 7.717, 20.134], [5.462, 7.799, 23.378], [0.211, 10.386, 22.272], [5.216, 1.297, 19.462], [7.211, 3.694, 23.803], [4.68, 0.93, 17.594], [0.211, 8.947, 23.801], [8.96, 1.3, 21.791], [2.308, 0.915, 12.367], [1.866, 6.291, 19.536], [7.181, 0.458, 19.772], [10.47, 5.149, 16.523], [8.984, 1.381, 19.638], [7.52, 9.429, 17.829], [8.961, 7.8, 23.378], [8.963, 6.551, 21.794], [3.713, 6.503, 23.75], [5.461, 2.548, 23.377], [5.46, 1.298, 21.791], [0.212, 1.253, 23.744], [2.101, 1.049, 19.524], [7.21, 8.944, 23.802], [10.197, 9.09, 16.566], [5.46, 6.546, 21.794], [6.993, 0.174, 16.294], [8.962, 2.548, 23.377], [1.961, 7.8, 23.381], [3.474, 2.505, 19.575], [7.221, 5.698, 20.138], [0.212, 5.138, 22.278], [5.463, 9.27, 21.986], [3.713, 5.137, 22.276], [7.213, 1.252, 23.748], [0.438, 0.53, 16.618], [7.212, 5.135, 22.276], [1.961, 6.551, 21.797], [1.962, 2.548, 23.374], [7.213, 10.386, 22.274], [3.712, 3.694, 23.801], [6.173, 8.467, 18.967], [1.092, 7.241, 17.724], [8.647, 5.93, 17.954], [7.905, 1.853, 15.334], [4.979, 4.026, 14.536], [0.002, 2.311, 15.703], [5.827, 6.94, 16.242], [1.813, 2.278, 13.899], [0.165, 5.237, 20.13], [7.956, 7.202, 12.651], [2.474, 3.922, 12.736], [3.577, 5.242, 14.153], [2.327, 9.534, 13.709], [4.093, 4.136, 18.611], [6.403, 9.057, 12.151], [7.644, 7.916, 16.572], [1.027, 3.758, 16.751], [1.973, 6.38, 12.162], [0.3, 9.004, 18.717], [7.608, 3.409, 16.467], [8.666, 1.58, 13.543], [3.802, 6.348, 15.949]]}, "structure_after_r2SCAN": {"cell_angstrom": [10.5, 10.5, 29.0], "elements": "Si O O O O Si Si O O O Si O Si O O Si Si O Si Si O O O O O O O Si O O Si O O O O O O O Si O Si Si O O Si O Si O O O O Si O O O O Si O O O Si O O Si O O Si O O Si Si Si O O O O Hf O O Hf Hf O O O O O Hf O O O O O Hf O O O Hf O O O O O O Hf O O Hf Hf Hf O O O O O Hf O O Hf Hf Hf O O Hf O O Hf O O O O Hf Hf O O Hf O Hf O Hf Hf O Hf Hf O O O O Sc O O Sc Sc O O O Sc Nb Sc O O Nb O Sc O O O", "tags": "1111101001001000110101010100110100111100100110101001001000011110010110111121112112111211121211222122111121221212211111122222212121221122221222221111111111111111111111", "positions_angstrom": [[8.058, 6.092, 13.736], [4.539, 6.194, 12.587], [1.21, 9.233, 12.097], [8.905, 9.647, 12.419], [8.222, 4.686, 12.93], [1.683, 9.349, 5.92], [9.137, 6.91, 9.597], [3.358, 4.165, 8.516], [4.925, 0.256, 5.678], [8.384, 8.191, 10.265], [9.61, 0.079, 6.105], [5.833, 0.377, 8.145], [4.858, 1.954, 10.812], [0.012, 7.313, 8.797], [5.95, 8.423, 5.348], [5.747, 9.278, 8.414], [7.69, 2.304, 9.934], [2.384, 3.792, 15.288], [7.364, 8.308, 6.192], [5.085, 2.627, 13.829], [2.105, 6.207, 7.764], [0.143, 4.188, 12.214], [8.967, 1.576, 5.926], [1.65, 0.308, 14.721], [4.511, 8.769, 7.469], [5.475, 8.732, 9.864], [7.072, 8.589, 7.776], [4.584, 9.181, 5.875], [7.904, 0.994, 10.867], [6.296, 1.669, 14.315], [1.116, 0.447, 8.225], [4.937, 2.716, 12.225], [8.209, 4.13, 6.617], [3.106, 8.949, 5.197], [9.434, 6.534, 14.478], [4.256, 9.84, 13.901], [6.088, 2.552, 9.928], [4.884, 0.39, 11.155], [8.014, 2.541, 6.849], [8.266, 6.064, 8.517], [7.925, 8.529, 11.804], [0.682, 6.831, 7.392], [0.907, 7.991, 6.314], [10.42, 1.046, 11.376], [5.117, 9.34, 11.309], [1.533, 2.036, 8.21], [8.986, 0.73, 12.066], [8.243, 2.182, 8.42], [1.601, 4.851, 10.15], [2.145, 10.183, 7.232], [6.48, 2.259, 6.441], [1.251, 0.15, 11.286], [10.131, 0.107, 7.662], [10.202, 5.732, 6.736], [3.869, 1.772, 14.545], [7.892, 6.78, 6.023], [8.597, 5.654, 6.967], [3.987, 2.076, 7.25], [8.492, 9.428, 5.785], [9.476, 5.908, 10.809], [1.563, 4.831, 11.775], [3.6, 6.479, 9.997], [8.53, 3.491, 10.623], [5.31, 1.259, 6.882], [0.48, 10.253, 5.226], [3.517, 2.099, 9.931], [3.064, 2.584, 8.448], [1.465, 10.388, 9.706], [3.734, 8.516, 11.741], [2.675, 5.5, 9.083], [3.518, 6.863, 11.582], [9.167, 4.552, 11.628], [3.956, -0.023, 19.937], [2.075, 10.079, 17.723], [2.186, 9.252, 21.773], [9.374, 0.434, 17.678], [5.244, 0.253, 15.528], [3.99, 5.322, 19.943], [9.184, 9.252, 21.771], [9.789, 7.093, 16.273], [9.364, 6.542, 19.557], [3.936, 8.926, 23.586], [5.843, 5.613, 17.792], [8.968, 3.177, 18.966], [0.448, 0.216, 19.914], [2.182, 1.279, 21.571], [7.602, 4.255, 17.967], [3.714, 7.444, 18.629], [2.336, 4.627, 17.981], [5.685, 4.0, 21.772], [9.091, 8.375, 18.718], [9.186, 4.004, 21.775], [5.584, 6.802, 19.444], [2.214, 8.171, 14.817], [3.935, 1.233, 23.526], [0.434, 6.485, 23.536], [3.937, 10.365, 22.055], [6.806, 6.054, 14.716], [7.435, 6.484, 23.531], [2.186, 4.004, 21.77], [4.927, 8.825, 16.263], [1.244, 2.022, 17.878], [6.077, 3.129, 18.769], [3.111, 7.948, 16.679], [0.438, 3.674, 23.585], [0.675, 7.687, 19.958], [5.685, 7.78, 23.162], [0.434, 10.367, 22.056], [5.443, 1.286, 19.263], [7.434, 3.674, 23.587], [4.96, 0.888, 17.398], [0.434, 8.928, 23.585], [9.183, 1.28, 21.575], [2.341, 0.897, 12.26], [2.073, 6.268, 19.333], [7.401, 0.437, 19.586], [10.715, 5.186, 16.267], [9.202, 1.364, 19.43], [7.723, 9.417, 17.61], [9.184, 7.78, 23.162], [9.186, 6.531, 21.577], [3.936, 6.484, 23.534], [5.684, 2.528, 23.161], [5.683, 1.279, 21.575], [0.435, 1.234, 23.528], [2.328, 1.009, 19.328], [7.433, 8.925, 23.586], [10.411, 9.07, 16.367], [5.683, 6.527, 21.578], [7.234, 0.133, 16.034], [9.185, 2.529, 23.161], [2.184, 7.781, 23.165], [3.68, 2.472, 19.333], [7.438, 5.657, 19.934], [0.436, 5.119, 22.062], [5.686, 9.25, 21.769], [3.936, 5.118, 22.06], [7.436, 1.233, 23.532], [0.636, 0.48, 16.454], [7.436, 5.116, 22.06], [2.184, 6.531, 21.58], [2.185, 2.529, 23.157], [7.436, 10.367, 22.058], [3.935, 3.675, 23.585], [6.372, 8.408, 18.724], [1.294, 7.23, 17.563], [8.862, 5.884, 17.734], [8.14, 1.85, 15.161], [5.088, 4.061, 14.495], [0.125, 2.283, 15.594], [5.982, 6.967, 16.131], [2.023, 2.238, 13.815], [0.376, 5.205, 19.925], [7.9, 7.159, 12.569], [2.555, 3.945, 12.711], [3.675, 5.268, 14.124], [2.483, 9.489, 13.55], [4.278, 4.111, 18.361], [6.436, 9.086, 12.153], [7.848, 7.903, 16.373], [1.151, 3.73, 16.623], [2.025, 6.386, 12.155], [0.48, 8.979, 18.561], [7.796, 3.396, 16.288], [8.901, 1.61, 13.383], [3.945, 6.37, 15.89]]}, "run_times": ["melt and quench of 2 cells with the learned potential PET-MAD, 64 runs (166 atoms): 2,977 to 4,756 s each on 4 vCPUs (AMD EPYC, Intel Xeon).", "r²SCAN relaxation, 128 runs (166 atoms): 106 to 1,069 s each on 16 vCPUs (AMD EPYC, Intel Xeon).", "HSE06 single point, 4 runs (166 atoms): 467 to 502 s each on 16 vCPUs (AMD EPYC)."]}